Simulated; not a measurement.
{"formula": "Sr4Nb3O10(PO4)", "space_group": "P1", "property": "elastic stiffness", "method": {"name": "r²SCAN, from the stresses under small strains with the atoms relaxed, at 0 K", "program": "dft", "known_error": "In our tests of r²SCAN on semiconductors and insulators without moments, the bulk modulus was typically 6% from the measured one (167 crystals), and the shear modulus 4%, mostly too high (57)."}, "notes": ["The remaining notes are on the crystal's structure and ground state.", "The gap in r²SCAN is typically 20 to 30% too narrow, by our tests."], "caution": "Some of these results are doubtful; see the notes after them.", "values": {"bulk_modulus_GPa": null, "shear_modulus_GPa": null, "young_modulus_GPa": null, "poisson_ratio": null, "elastically_stable": null, "elastic_constants_GPa": null, "density_g_per_cm3": 4.88}, "structure": {"cell": {"a": 4.076, "b": 5.677, "c": 13.172, "alpha": 95.17, "beta": 97.86, "gamma": 90.86}, "sites": [["Sr", "1a", 0, 0, 0], ["Sr", "1a", 0.1243, 0.5547, 0.2395], ["Sr", "1a", 0.2795, 0.0986, 0.5545], ["Sr", "1a", 0.8259, 0.6455, 0.7341], ["Nb", "1a", 0.5157, 0.4925, 0.0152], ["Nb", "1a", 0.6071, 0.0441, 0.2371], ["Nb", "1a", 0.7543, 0.5875, 0.4594], ["P", "1a", 0.2827, 0.1393, 0.7929], ["O", "1a", 0.0474, 0.4723, 0.027], ["O", "1a", 0.1327, 0.0244, 0.2225], ["O", "1a", 0.2208, 0.5827, 0.4385], ["O", "1a", 0.3169, 0.3544, 0.7313], ["O", "1a", 0.3655, 0.9166, 0.7264], ["O", "1a", 0.4671, 0.1961, 0.9069], ["O", "1a", 0.5308, 0.6981, 0.9185], ["O", "1a", 0.5932, 0.2045, 0.1085], ["O", "1a", 0.5918, 0.7195, 0.1338], ["O", "1a", 0.6673, 0.3316, 0.32], ["O", "1a", 0.6811, 0.8179, 0.3364], ["O", "1a", 0.7689, 0.3537, 0.5476], ["O", "1a", 0.7776, 0.8384, 0.5575], ["O", "1a", 0.9336, 0.0892, 0.8139]], "relaxed_in": "r²SCAN", "starting_structure": "a calculated one from the Alexandria database"}, "ground_state": {"method": "r²SCAN", "program": "dft", "energy_above_hull_meV_per_atom": 63, "magnetic_order": "none"}, "notes_on_the_results": {"notes": ["Two cells with opposite strains lie on average 0.05 meV per atom lower than they would if their stress were linear in the strain, so the stresses give no reliable elastic constants. That happens where the structure is a shallow saddle at 0 K, so that a small strain of either sign tips its atoms off their places.", "A linear fit to the stresses all the same gives, in GPa, C₁₁ = 156, C₁₂ = 86.4, C₁₃ = 55.2, C₂₂ = 173, C₂₃ = 37.8, C₃₃ = 152, C₄₄ = 28.2, C₅₅ = 46.3, C₆₆ = 76.5, C₁₄ = −1.1, C₁₅ = −10.7, C₁₆ = 13.2, C₂₄ = −10.4, C₂₅ = −5.0, C₂₆ = 15.4, C₃₄ = −3.8, C₃₅ = 0.1, C₃₆ = −1.9, C₄₅ = −1.8, C₄₆ = 4.3, C₅₆ = 10.8 (atoms relaxed under strains of about 1%, x along a and y in the plane of a and b). Hill's mean of those gives a bulk modulus of 91.1 GPa and a shear modulus of 46.2 GPa. These numbers may be far off, and don't count as results."]}, "run_times": {"this_property": ["r²SCAN relaxation in a fixed cell for the elastic constants, 13 runs (22 atoms, 70 k-points): from 18 s (4 steps) to 91 s (8 steps) on 16 vCPUs, summing to 11 min."]}}